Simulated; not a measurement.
{"formula": "RbAu(IO3)4", "space_group": "C2", "property": "lattice thermal conductivity", "of": {"temperature_K": 300}, "method": {"name": "the phonons' Boltzmann equation with three-phonon, four-phonon and isotope scattering, and wave-like tunnelling between branches, on forces from r²SCAN", "program": "The DFT code, phono3py 4.13 and FourPhonon 1.3, with our own scripts for the force constants", "known_error": "In our test of r²SCAN near 300 K on 44 crystals that are bonded in three dimensions, it lay typically 13% above single crystals' measured values and 50% above polycrystals', and one in ten was off by a factor of 2."}, "notes": ["The conductivity is a mean over directions, for the perfect lattice as it is at 0 K, whether or not that survives to this temperature.", "The force constants were fitted to the forces in 142 randomly displaced supercells, with Born charges found by perturbation theory with r²SCAN.", "The strongest bonds set the cubic forces' share, which says little of a loosely held atom.", "The carriers' medians are weighted by the heat that each mode carries, and that of the free path needn't be the product of the other two. These medians follow whichever modes still carry the heat, so more scattering can raise them.", "The carriers' speed along a direction is only its part that way, and the figures that name no direction are of the mean.", "Branches are counted from the lowest at each wavevector.", "The phonons' mesh has 378 wavevectors, and a listed mode's share of the heat is that of all its equivalent wavevectors together. The modes nearest Γ also stand for the longer waves that the mesh misses, so their shares, and those of the lowest frequencies, depend on the mesh.", "Tunnelling between branches is in the conductivity, and is left out of the shares of the heat and of the medians.", "An element's sites are numbered in the order in which the structure lists them.", "Wavevectors q are in the reciprocal axes of the conventional cell.", "The values leave out spin–orbit coupling.", "The remaining notes are on the crystal's structure and ground state.", "In our tests on compounds of Rh, Ir, Pd, Pt or Au with oxygen or a halogen, the gap in r²SCAN was typically 30 to 50% narrower than HSE06's, which may itself be too wide."], "values": {"conductivity_W_per_m_K": 0.94, "conductivity_by_axis_W_per_m_K": {"a": 1.1, "b": 0.56, "c": 1.1}, "isotopically_pure_conductivity_W_per_m_K": 0.94, "conductivity_in_100_nm_grains_W_per_m_K": 0.82, "conductivity_by_axis_within_one_100_nm_grain_W_per_m_K": {"a": 0.99, "b": 0.48, "c": 1.0}, "frequency_below_which_heat_is_carried_in_100_nm_grains_cm-1": {"50%": 33, "90%": 220}, "percent_of_heat_by_the_lowest_three_branches_in_100_nm_grains": 70, "lattice_thermal_diffusivity_mm2_per_s": 0.49, "isochoric_heat_capacity_MJ_per_m3_K": 1.94, "heat_carriers": {"median_free_path_nm": 12, "median_speed_km_per_s": 1.6, "median_lifetime_ps": 6.9, "percent_of_heat_capacity_that_carries_half_the_heat": 0.86}, "heat_carriers_along_the_best_direction": {"median_speed_km_per_s": 1.1, "median_lifetime_ps": 6.2, "percent_of_heat_capacity_that_carries_half_the_heat": 0.64}, "heat_carriers_along_the_worst_direction": {"median_speed_km_per_s": 1.0, "median_lifetime_ps": 8.8, "percent_of_heat_capacity_that_carries_half_the_heat": 0.35}, "frequency_below_which_heat_is_carried_cm-1": {"50%": 30, "90%": 158}, "percent_of_heat_by_frequency_cm-1": {"0 to 50": 74, "50 to 100": 10, "100 to 150": 5, "150 to 200": 2, "200 to 250": 2, "250 to 300": 2, "300 to 350": 2, "over 350": 3}, "percent_of_heat_by_branch": {"1": 25, "2": 25, "3": 25, "4": 2, "5": 2, "6": 1, "7 to 54": 21}, "modes_that_carry_the_most_heat": [{"branch": 3, "at": "q = (0, 1/9, 0)", "equivalent_wavevectors": 2, "frequency_cm-1": 15, "speed_km_per_s": 2.1, "lifetime_ps": 35, "percent_of_heat": 2.8}, {"branch": 3, "at": "q = (0, 0, 1/7)", "equivalent_wavevectors": 2, "frequency_cm-1": 19, "speed_km_per_s": 2.9, "lifetime_ps": 21, "percent_of_heat": 2.6}, {"branch": 3, "at": "q = (0, 1/9, 1/7)", "equivalent_wavevectors": 4, "frequency_cm-1": 25, "speed_km_per_s": 2.7, "lifetime_ps": 11, "percent_of_heat": 2.2}, {"branch": 2, "at": "q = (1/3, 0, 0)", "equivalent_wavevectors": 2, "frequency_cm-1": 19, "speed_km_per_s": 2.0, "lifetime_ps": 25, "percent_of_heat": 2.0}, {"branch": 3, "at": "q = (1/3, 1/9, −1/7)", "equivalent_wavevectors": 4, "frequency_cm-1": 31, "speed_km_per_s": 2.6, "lifetime_ps": 9.0, "percent_of_heat": 2.0}, {"branch": 2, "at": "q = (0, 1/9, 1/7)", "equivalent_wavevectors": 4, "frequency_cm-1": 16, "speed_km_per_s": 1.9, "lifetime_ps": 19, "percent_of_heat": 1.9}, {"branch": 3, "at": "q = (1/3, 1/9, 0)", "equivalent_wavevectors": 4, "frequency_cm-1": 30, "speed_km_per_s": 2.6, "lifetime_ps": 8.6, "percent_of_heat": 1.9}, {"branch": 3, "at": "q = (1/3, 0, −1/7)", "equivalent_wavevectors": 2, "frequency_cm-1": 26, "speed_km_per_s": 2.9, "lifetime_ps": 11, "percent_of_heat": 1.9}], "heat_capacity_weighted_anharmonic_linewidth_percent_of_frequency": 3.2, "cubic_forces_at_classical_thermal_displacements_percent_of_harmonic": 16, "four_phonon_percent_of_heat_carrying_phonons_scattering": 14, "tunnelling_percent_of_conductivity": 23}, "structure": {"cell": {"a": 13.637, "b": 5.549, "c": 8.395, "beta": 108.8}, "sites": [["Rb", "2a", 0, 0.0008, 0], ["Au", "2b", 0, 0.1697, 0.5], ["I", "4c", 0.1544, 0.4753, 0.3453], ["I", "4c", 0.1782, 0.4261, 0.833], ["O", "4c", 0.0297, 0.5481, 0.1996], ["O", "4c", 0.1007, 0.1513, 0.7307], ["O", "4c", 0.1185, 0.1665, 0.409], ["O", "4c", 0.15, 0.6371, 0.5292], ["O", "4c", 0.199, 0.3009, 0.04], ["O", "4c", 0.2025, 0.8355, 0.1973]], "relaxed_in": "r²SCAN", "starting_structure": "a measured one from the Crystallography Open Database"}, "ground_state": {"method": "r²SCAN", "program": "dft", "energy_above_hull_meV_per_atom": 0, "magnetic_order": "none"}, "notes_on_the_results": {"notes": ["The conductivity would be 15% higher without four-phonon scattering, and unchanged in the relaxation-time approximation.", "Our own correction for the longest sound waves, which phono3py's mesh samples poorly, gives 12% of the conductivity.", "The grains' walls are taken to scatter every phonon. The conductivity in grains includes 0.22 W/(m K) of tunnelling, which was calculated again with the walls' scattering added to the modes' widths. The values by axis within one grain include tunnelling.", "Tunnelling isn't calculated again for the mean values without four-phonon scattering and with one isotope of each element, but is held at 0.22 W/(m K).", "By the fitted force constants, the lowest optical mode at Γ is 60 cm⁻¹, with 52% of its kinetic energy on I (39% on I1 and 13% on I2) and 41% on O (18% on O1); and the lowest mode of the waves that double the cell, at q = (1/2, 1/2, 1/2), is 30 cm⁻¹, with 42% of its kinetic energy on I (27% on I2 and 15% on I1), 28% on Au, 19% on O and 11% on Rb. Under 40 cm⁻¹ the fit can be off by tens of cm⁻¹, and can hide a weak instability. A mode can be low because its atoms are heavy, so these shares needn't show which atom is held most loosely.", "A separate calculation of its harmonic spectrum, by frozen waves, found no imaginary mode at its own wavevectors."]}, "run_times": {"this_property": ["Drawing of randomly displaced supercells: 3 s on 4 vCPUs (AMD EPYC).", "r²SCAN single point, 136 runs: from 9 s (72 atoms, 4 k-points) to 26 s (90 atoms, 6 k-points) on 16 vCPUs, summing to 32 min.", "r²SCAN single point, 10 runs (54 atoms): from 17 s (3 k-points) to 24 s (4 k-points) on 4 vCPUs (AMD EPYC), summing to 3.6 min.", "r²SCAN DFPT permittivity and Born charges with their ground state (18 atoms, 50 k-points, further k-points of its own for the field's response): 20 s on 16 vCPUs (AMD EPYC).", "phono3py and FourPhonon, phonon Boltzmann transport with three-phonon scattering and randomly sampled four-phonon processes, after a fit of force constants to given forces (18 atoms, 378 three-phonon q-points): 12 min on 16 vCPUs (AMD EPYC).", "Together these used 12 vCPU-hours."]}}